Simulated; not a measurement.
{"formula": "RbK2CeF8", "space_group": "I-4m2", "property": "magnetic ground state among collinear orders", "method": {"name": "r²SCAN", "program": "dft", "known_error": "On oxides and halides that come out as metals without a U in our tests, it told rightly whether a magnet has a net moment or is an antiferromagnet in 25 of 44, and gave moments to 32 of 38 that have no magnetic order. Its competing phases and elements may have used any of our builds. Put on one zero, their energies agreed within 0.13 meV per atom in nine of ten, but about one magnetic run in fifty ended in another state."}, "notes": ["The moments are spins alone, and a site's is that within a sphere whose radius is about 0.4 of its atom's shortest bond.", "r²SCAN leaves the 4f electron of trivalent Ce at the Fermi level, which can make an insulator a metal. A partly filled 4f shell has several states in r²SCAN, and a calculation can end in one that is up to 0.1 eV per atom above the lowest.", "Without a U, r²SCAN can turn an insulating oxide or halide with moments into a metal.", "r²SCAN can give a metal moments that are too large, or that the real one lacks, and can choose the wrong order."], "caution": "Some of these results are doubtful; see the notes after them.", "structure": {"cell": {"a": 5.959, "c": 12.38}, "sites": [["Rb", "2a", 0, 0, 0], ["K", "2b", 0, 0, 0.5], ["K", "2c", 0, 0.5, 0.25], ["Ce", "2d", 0, 0.5, 0.75], ["F", "16j", 0.214, 0.2772, 0.6426]], "relaxed_in": "r²SCAN", "starting_structure": "a calculated one from the Alexandria database"}, "values": {"magnetic_order": "ferromagnetic", "kind_of_order_is_decided_in_this_method": false, "net_moment_μB_per_formula_unit": 1.0, "magnetisation_T": 0.053, "site_moments_μB": {"Ce": -0.04, "F": 0.13}, "spin_polarisation_at_fermi_level_percent": -100, "whole_band_gap_of_the_insulating_spin_eV": 3.35, "list_of_orders": [{"order": "parallel spins", "energy_meV_per_magnetic_atom": 0}, {"order": "no moments", "energy_meV_per_magnetic_atom": 13.0}]}, "ground_state": {"method": "r²SCAN", "program": "dft", "energy_above_hull_meV_per_atom": 63}, "notes_on_the_results": {"notes": ["By their coarse meshes of k-points, the list's energies can be several meV off.", "The polarisation is averaged over about 0.1 eV, and is negative since it favours the minority spin.", "The magnetic order is undecided, since a rougher run with opposed spins, which are slight within the atomic spheres, ended near or below parallel spins and wasn't followed up. The values are for the lowest of the other states.", "No state is clearly lower than this one, of those found from seven collinear starts. The list's distances and energies, per F, are from rougher runs with fewer k-points, on the structure relaxed from parallel spins. With the two compared states relaxed and with the full k-points, the best other state lies 12.7 meV per F higher. One rougher run, whose opposed spins are slight within the atomic spheres, ended 0.2 meV per F above parallel spins, and isn't counted among the other states. So parallel spins may lead by less or not at all.", "The ground state's Fermi level lies about 0.2 eV below a gap of about 2.9 eV, with 1 hole between them for every 12 atoms. It is a half-metal, with its gap in the majority spin."]}}